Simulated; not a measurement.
{"formula": "La8Zn2Ga", "space_group": "C2/m", "property": "orbital make-up of the electronic states", "method": {"name": "r²SCAN, with Löwdin's projections of the states", "program": "our DFT code", "known_error": "In our tests on 61 crystals, our DFT code and VASP agreed within 0.05 eV on a centre and 1 point on a share nine times in ten, but another choice of orbitals often changes a share by 10 to 60% of itself, and typically moves a centre by 0.1 eV, or by 0.3 for an early metal's d and 0.7 for a metal's p."}, "notes": ["Our DFT code projects the states on free atoms' orbitals, made orthogonal by Löwdin's method, and our own script averages over energy, so counts and shares are approximate.", "A shell's centre is the mean energy of the middle 80% of its filled states, over all its element's atoms, and its marks are the means around their 10% and 90% points. Its count includes its share of the bonds, so a formally empty shell has one too.", "In our tests against measurement (in arXiv:1505.05245 and arXiv:2007.11150), r²SCAN put the d states of Zn and Cd 1.6 to 3.2 eV too high.", "Energies are from the Fermi level, and states are counted down to −12 eV, or −17 for La 5d, Zn 3d, Ga 4s and Ga 4p. A shell may have gaps between its marks, so its centre is a mean and needn't be a level. Weight in a distant band can pull a mark far out, and the centre too.", "Densities of states are of both spins, and are converged to about 5%, except beside narrow peaks and in dips. Those at the Fermi level are averaged over about 0.1 eV, so beside a steep edge they take in its tail.", "The rest of the states lies in shells that aren't named, such as most elements' outer s, or in no orbital, as between the atoms. Most metals' empty p shells aren't projected on, so their neighbours' counts and shares take in part of that weight.", "The d shell of La is wide enough to take in part of the neighbours' states, so its weight in the filled states and at the Fermi level can be too high.", "The f shell of La is empty in the free atom, so its count is mixed in from other states, and its weight in the filled states and at the Fermi level depends much on the projection."], "values": {"filled_shells": {"La 5d": {"electrons_per_atom": 2.4, "centre_eV": -1.07, "lower_mark_eV": -3.2, "upper_mark_eV": -0.2}, "La 4f": {"electrons_per_atom": 0.1, "centre_eV": -0.71, "lower_mark_eV": -2.3, "upper_mark_eV": -0.1}, "Zn 3d": {"electrons_per_atom": 9.9, "centre_eV": -7.16, "lower_mark_eV": -7.2, "upper_mark_eV": -7.1}, "Ga 4s": {"electrons_per_atom": 1.3, "centre_eV": -5.81, "lower_mark_eV": -6.0, "upper_mark_eV": -4.6}, "Ga 4p": {"electrons_per_atom": 2.1, "centre_eV": -1.31, "lower_mark_eV": -2.1, "upper_mark_eV": -0.4}}, "states_at_the_fermi_level_per_eV_per_atom": 0.93, "mean_states_per_eV_per_atom_in_ranges_from_the_fermi_level": {"−1.5 to 0 eV": 1.14, "−0.3 to 0 eV": 1.03, "0 to 0.3 eV": 0.97, "0 to 1.5 eV": 1.4}, "shares_at_the_fermi_level_percent": {"La 5d": 72, "La 4f": 9, "Ga 4p": 5, "the rest": 14}, "states_at_the_fermi_level_per_eV_per_atom_of_its_element": {"La 5d": 0.91, "La 4f": 0.11, "Zn 3d": 0.011, "Ga 4s": 0.033, "Ga 4p": 0.51}}, "structure": {"cell": {"a": 16.772, "b": 5.409, "c": 8.935, "beta": 121.73}, "sites": [["La", "4i", 0.0978, 0, 0.437], ["La", "4i", 0.181, 0, 0.9706], ["La", "4i", 0.3604, 0, 0.8029], ["La", "4i", 0.4254, 0, 0.2818], ["Zn", "4i", 0.2761, 0, 0.3923], ["Ga", "2a", 0, 0, 0]], "relaxed_in": "r²SCAN", "starting_structure": "a calculated one from the Alexandria database"}, "ground_state": {"method": "r²SCAN", "program": "our DFT code", "energy_above_hull_meV_per_atom": 45, "magnetic_order": "none"}, "notes_on_the_results": {"notes": ["Within 1.5 eV of the Fermi level the density of states, per eV and atom and averaged over about 0.1 eV, is highest (2.34) at the upper end of that range. Within 1.5 eV of the Fermi level it is lowest (0.93) at the Fermi level."]}, "run_times": {"this_property": ["Our DFT code, r²SCAN single point with density of states (11 atoms, 7×7×7 k-mesh, 13×13×13 k-mesh for the density of states): 2.2 min on 16 vCPUs (AMD EPYC)."]}}